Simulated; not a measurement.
{"formula": "AgMg2InS4", "space_group": "I-42m", "property": "point defect", "of": {"defect": "Mg on In's site"}, "method": {"name": "HSE06 supercell at one k-point, with the atoms held where r²SCAN left them after a search in PBEsol, and corrected for its size", "program": "VASP 6.6.1, with our DFT code for the band gap and the permittivities, and pydefect 0.10.1 for the correction", "known_error": "This sort of defect wasn't checked systematically, but donors' levels deeper than 0.1 eV were 0.3 eV from measured ones on average, and anion vacancies' 0.5 eV; it binds localised holes less deeply than our study in r²SCAN, by up to 2 eV in the widest gaps."}, "notes": ["Charges from +3 to −1 were calculated, in a supercell of 48 atoms whose images lie 10.8 Å apart. There, at one mean-value k-point, away from Γ, VASP relaxed 15 defect structures with PBEsol, and then, with r²SCAN, the best at each charge that the defect held. A relaxation stops, often at its first step in the second functional, once it is predicted to gain under 4 meV more in the first or 8 meV in the second, and that gain is counted. One that runs out of steps may have up to 50 meV left. The size correction (after Kumagai and Oba) uses a static permittivity of 7.4 to 7.6 by axis.", "This Mg has no valence electron left to give once the defect's charge is −1, so at +1 the further holes are on the host's atoms. Only the nearest neighbours are listed, so longer bonds may be left out.", "The remaining notes are on the crystal's structure and ground state.", "r²SCAN puts Cu's and Ag's filled d levels too high, so such a compound's gap is typically 0.6 to 1.1 eV too narrow, and can close."], "caution": "Some of these results are doubtful; see the notes after them.", "structure": {"cell": {"a": 5.797, "c": 11.238}, "sites": [["Ag", "2a", 0, 0, 0], ["Mg", "4d", 0, 0.5, 0.25], ["In", "2b", 0, 0, 0.5], ["S", "8i", 0.2429, 0.2429, 0.3698]], "relaxed_in": "r²SCAN", "starting_structure": "a calculated one from the Alexandria database"}, "values": {"host_band_gap_eV": 2.82, "stable_charges": null, "transition_levels": [{"charges": "+1/-1", "above_valence_band_eV": null, "below_conduction_band_eV": null}]}, "ground_state": {"method": "r²SCAN", "program": "our DFT code", "energy_above_hull_meV_per_atom": 15, "magnetic_order": "none"}, "notes_on_the_results": {"notes": ["VASP then ran HSE06 on three of the defect's structures and on the perfect cell, with the atoms held. Those are the states that were stable in r²SCAN or might become so, and the hybrid hasn't tested any other charge. The valence-band top is the perfect cell's highest level, moved by r²SCAN's step from its k-point to the true top, and the gap of 2.8 eV is HSE06's by our DFT code.", "As the Fermi level rises through the gap, the defect's charge seems to go from +1 to −1. (+1/−1) isn't settled: at a charge of 0, the study in r²SCAN, with self-interaction taken out, traps its hole, and the hybrid binds it less than that study does, and by under 0.6 eV if at all, on a structure from that study. Whatever that state's energy, the charges +1 and −1 cross 0.64 eV above the valence-band top and 2.18 eV below the conduction-band bottom, so the acceptor level is at least that deep. The charge of +1 may not be stable at all, since the state at a charge of 0 may lie lower.", "Counting from the valence-band top, the study from r²SCAN's energies, in the same gap, has (+1/0) unsettled at 0.32 eV; (0/−1) at 0.67 eV. That study's energy at a charge of 0 isn't plain r²SCAN's, whose self-interaction tends to spread a carrier. The trapped hole's energy is taken from its orbital, as calculated in the same structure without that carrier.", "At a charge of −1, it has 4 S at 2.42 Å, where In had 4 S at 2.47 Å. At a charge of +1, it has 4 S at 2.34 to 2.50 Å, where In had 4 S at 2.47 Å, and lies 0.5 Å off the site, and 2 S atoms have moved 1.0 Å off their sites, and two S have formed a bond of 2.12 Å.", "With self-interaction taken out, the study in r²SCAN traps a hole 0.67 eV from the valence-band top, at a charge of 0. Methods can differ by half an eV or more on such a carrier, even on one structure.", "These further numbers aren't settled. A state at a charge of 0 isn't counted, since a carrier is bound less than in r²SCAN with its self-interaction taken out. If it is counted, then by HSE06's own states, at +1, 0 and −1, the metastable (0/−1) lies 0.34 eV above the valence-band top.", "HSE06 often makes so wide a gap too narrow, by a few tenths of an eV or, in the widest, by over 2 eV, so levels may lie further from one edge or both than is given, and one just inside the true gap may be missed."]}, "run_times": {"this_property": ["Our DFT code, r²SCAN single point (8 atoms, 75 k-points): 7 s on 4 vCPUs (AMD EPYC).", "Our DFT code, HSE06 single point (8 atoms, 75 k-points): 27 s on 16 vCPUs (AMD EPYC).", "Our DFT code, r²SCAN single point with band energies (8 atoms, 5×5×5 k-mesh, bands at 4 k-points): 8 s on 4 vCPUs (AMD EPYC).", "Our DFT code, r²SCAN DFPT Γ-point phonons, permittivity and Born charges with their ground state (8 atoms, 75 k-points, further k-points of its own for the field's response): 19 s on 16 vCPUs (AMD EPYC).", "pydefect, finite-size charge corrections, 22 runs: 2 to 4 s each on 4 vCPUs (AMD EPYC), summing to 49 s.", "Its runs, timed or not, include those on the perfect crystal, and the semilocal search for the defect's structures."]}}